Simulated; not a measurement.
{"formula": "RbLuO2", "space_group": "R-3m", "property": "point defect", "of": {"defect": "Zr on Lu's site"}, "method": {"name": "DD-RSH-CAM supercell at one k-point, with the atoms held where r²SCAN left them after a search in PBEsol, and corrected for its size", "program": "VASP 6.6.1, with our DFT code for the band gap and the permittivities, and pydefect 0.10.1 for the correction", "known_error": "Seventeen donors' levels were 0.19 eV from measured ones on average, but the six deeper than 0.1 eV were 0.4 off and the worst 1.7."}, "notes": ["Charges from +1 to −1 were calculated, in a supercell of 48 atoms whose images lie 9.6 Å apart. There, at one mean-value k-point, away from Γ, VASP relaxed nine defect structures with PBEsol, and then, with r²SCAN, the best at each charge that the defect held. A relaxation stops, often at its first step in the second functional, once it is predicted to gain under 4 meV more in the first or 8 meV in the second, and that gain is counted. One that runs out of steps may have up to 50 meV left. The size correction (after Kumagai and Oba) uses a static permittivity of 9.8 to 16.7 by axis.", "VASP then ran DD-RSH-CAM on three of the defect's structures and on the perfect cell, with the atoms held. Those are the states that were stable in r²SCAN or might become so, with any other spin that lay lowest in PBEsol but that neither of the two could hold, and the hybrid hasn't tested any other charge. The valence-band top is the perfect cell's highest level, moved by r²SCAN's step from its k-point to the true top, and the gap of 6.7 eV is DD-RSH-CAM's by our DFT code. DD-RSH-CAM's share of exact exchange falls from 100% at short range to 28% at long range, which is the inverse of the crystal's electronic permittivity, and is half way between at 0.3 Å.", "Only the nearest neighbours are listed, so longer bonds may be left out.", "In our tests on nine oxides of Zn, Cd or main-group metals, DD-RSH-CAM's gap was always wider than the measured one, by 0.7 eV on average. So this gap may be too wide, and levels may lie nearer one edge or both than is given.", "The remaining notes are on the crystal's structure and ground state.", "The gap in r²SCAN is typically 20 to 30% too narrow, by our tests."], "caution": "Some of these results are doubtful; see the notes after them.", "structure": {"cell": {"a": 3.4, "c": 19.464}, "sites": [["Rb", "3a", 0, 0, 0], ["Lu", "3b", 0, 0, 0.5], ["O", "6c", 0, 0, 0.2246]], "relaxed_in": "r²SCAN", "starting_structure": "a measured one from the Crystallography Open Database"}, "values": {"host_band_gap_eV": 6.71, "stable_charges": [1, 0], "further_charges_may_be_stable": true, "transition_levels": [{"charges": "+1/0", "above_valence_band_eV": 6.11, "below_conduction_band_eV": 0.6}]}, "ground_state": {"method": "r²SCAN", "program": "our DFT code", "energy_above_hull_meV_per_atom": 0, "magnetic_order": "none"}, "notes_on_the_results": {"notes": ["As the Fermi level rises through the gap, the defect's charge goes from +1 to 0. (+1/0) lies 6.11 eV above the valence-band top and 0.60 eV below the conduction-band bottom. No negative state was found to be stable in the gap (but no starting structure put a second electron into the first one's distortion).", "Counting from the valence-band top, the study from r²SCAN's energies, in HSE06's gap of 5.0 eV, has (+1/0) at 4.38 eV. That puts (+1/0) 0.64 eV below HSE06's conduction-band bottom. That study's energy at a charge of 0 isn't plain r²SCAN's, whose self-interaction tends to spread a carrier. The trapped electron's energy is taken from its orbital, as calculated in the same structure without that carrier.", "At a charge of +1, it has 6 O at 2.15 Å, where Lu had 6 O at 2.26 Å. At a charge of 0, with one unpaired electron and 75% of the atoms' spin on one Zr, it has 6 O at 2.21 to 2.25 Å, where Lu had 6 O at 2.26 Å.", "With self-interaction taken out, the study in r²SCAN traps an electron 0.64 eV from the conduction-band bottom, at a charge of 0. Methods can differ by half an eV or more on such a carrier, even on one structure.", "Where Zr has a partly filled d or f shell, its levels are less sure, since its structures and spins come from semilocal functionals, and a hybrid too can misplace such a shell. At a charge of −1 the extra electrons spread widely from each of the search's usual starting structures that settled in PBEsol, whose conduction band lies too low. So three distorted starting structures were relaxed again at a k-point where that band lies 0.33 eV higher. None gave a settled structure with those electrons localised in the gap. A DX centre isn't ruled out.", "Another form of this crystal is 2 meV per atom lower, so this one may be unstable to a distortion that this supercell can't hold."]}, "run_times": {"this_property": ["Our DFT code, r²SCAN DFPT permittivity and Born charges with their ground state (4 atoms, 196 k-points, further k-points of its own for the field's response): 10 s on 4 vCPUs (AMD EPYC).", "Our DFT code, RPA@r²SCAN dielectric matrix at one q-point with its ground state (4 atoms, 16 k-points, 583 empty bands, 150 eV screening cutoff): 5 s on 4 vCPUs (Intel Xeon).", "Our DFT code, DD-RSH-CAM single point (4 atoms, 100 k-points): 15 s on 16 vCPUs (Intel Xeon).", "Our DFT code, DD-RSH-CAM's screened stand-in single point with band energies (4 atoms, 100 k-points, bands at 1 k-point): 11 s on 16 vCPUs (AMD EPYC).", "Our DFT code, r²SCAN single point (4 atoms, 196 k-points): 6 s on 4 vCPUs (Intel Xeon).", "Our DFT code, HSE06 single point with band energies (4 atoms, 100 k-points, bands at 1 k-point): 11 s on 16 vCPUs (Intel Xeon).", "Our DFT code, r²SCAN single point with band energies (4 atoms, 432 k-points, bands at 4 k-points): 5 s on 4 vCPUs (Intel Xeon).", "Our DFT code, r²SCAN DFPT Γ-point phonons, permittivity and Born charges with their ground state (4 atoms, 196 k-points, further k-points of its own for the field's response): 21 s on 4 vCPUs (AMD EPYC).", "pydefect, finite-size charge corrections, 14 runs: 2 to 4 s each on 4 vCPUs, summing to 34 s.", "Its runs, timed or not, include those on the perfect crystal, and the semilocal search for the defect's structures."]}}